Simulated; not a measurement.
{"formula": "Dy3S4", "space_group": "I-43d", "property": "relaxed structure and formation energy", "method": {"name": "r²SCAN", "program": "our DFT code", "known_error": "On compounds of trivalent lanthanides with 4f in the core in our tests, it missed measured volumes by 1.5% and five formation enthalpies by 0.1 eV per atom on average. Its competing phases and elements may have used any of our builds. Put on one zero, their energies agreed within 0.13 meV per atom in nine of ten, but about one magnetic run in fifty ended in another state."}, "notes": ["A learned potential took the relaxation's first steps, and DFT finished it. No distortion of lower symmetry was looked for, except any that an order of spins or orbitals brings, so the crystal may be unstable against one.", "The hull is built from a list of measured and predicted phases of these elements, in the same method. Most of those were relaxed by a learned potential and then loosely by DFT, which in a few left the potential's cell as it was.", "The states at the Fermi level are averaged over about 0.1 eV.", "The formation energy is relative to hcp Dy (taken without spin, though weak 5d moments would lower that metal by about 20 meV per atom in r²SCAN with 4f frozen) and orthorhombic S₈.", "A real form can lie above another if it is made at high pressure or temperature. DFT can also misrank two forms, as r²SCAN puts rutile above anatase, and hcp Co above bcc.", "Dy is calculated as trivalent, with its 4f electrons held in the core, so their moment and levels are left out. Its PAW file is pslibrary's, regenerated with an added f projector that was set by agreement with VASP.", "Holding 4f in the core leaves false steps in formation energy from one lanthanide to the next. The energy above the hull mostly cancels these steps. A frozen 4f shell overstates the lanthanides' contraction."], "values": {"formation_energy_eV_per_atom": -2.299, "energy_above_hull_meV_per_atom": 98, "band_gap_eV": 0.0, "states_at_fermi_level_per_eV_per_atom": 0.6, "unenhanced_sommerfeld_coefficient_mJ_per_K2_per_mol_of_atoms": 1.41, "density_g_per_cm3": 7.19, "volume_Å3_per_atom": 20.3, "magnetic_order_without_4f_moments": "none", "dimensions_of_bonding": 3, "is_polar": false, "nearest_neighbours_Å": {"Dy–S": 2.76}, "neighbours": {"Dy": "8 S (4 at 2.76 and 4 at 2.98 Å)", "S": "6 Dy (3 at 2.76 and 3 at 2.98 Å)"}, "shortest_distances_of_other_pairs_Å": {"Dy–Dy": 3.87}, "lowest_mixture_of_other_formulas": [{"formula": "Dy5S7", "space_group": "C2/m", "share_of_atoms": 0.686, "formation_energy_eV_per_atom": -2.403, "structure_is_from": "the Materials Project"}, {"formula": "Dy5S6", "space_group": "C2/m", "share_of_atoms": 0.314, "formation_energy_eV_per_atom": -2.381, "structure_is_from": "Alexandria"}], "energy_above_that_mixture_meV_per_atom": 98}, "structure": {"cell": {"a": 8.284}, "sites": [["Dy", "12a", 0.375, 0, 0.25], ["S", "16c", 0.0708, 0.0708, 0.0708]], "relaxed_in": "r²SCAN", "before_relaxation": {"source": "a calculated one from the Materials Project", "space_group": "I-43d", "cell": {"a": 8.306}, "sites": [["Dy", "12a", 0.375, 0, 0.25], ["S", "16c", 0.0713, 0.0713, 0.0713]]}}, "notes_on_the_results": {"notes": ["Through its 8 S, Dy shares faces with 8 Dy, edges with 4 Dy, and corners with 8 Dy.", "Another structure of this formula, one from Alexandria in space group Cmmm, lies 88 meV per atom below the crystal. That structure has a formation energy of −2.386 eV per atom and 23.8 Å³ per atom, and is listed with 7 atoms in its primitive cell. On its own mesh of k-points, that structure's gap is zero in r²SCAN.", "The relaxed crystal is itself among the listed phases, one from the Materials Project, and the Materials Project or the COD lists a sample in its space group.", "No lower state came from starting with parallel or opposed spins."]}, "run_times": {"relaxation_and_ground_state": ["Our DFT code, r²SCAN single point, 9 runs (14 atoms): from 10 s (5×5×5 k-mesh, light settings) to 23 s (5×5×5 k-mesh, spin-polarised, light settings) on 4 vCPUs (AMD EPYC), summing to 2.3 min.", "Our DFT code, r²SCAN single point, 3 runs (spin-polarised, light settings): from 10 s (14 atoms, 5×5×5 k-mesh) to 48 s (28 atoms, 108 k-points) on 16 vCPUs (AMD EPYC), summing to 77 s.", "Our DFT code, r²SCAN relaxation (14 atoms, 6×6×6 k-mesh, 5 steps): 8 s on 16 vCPUs (AMD EPYC).", "Our DFT code, r²SCAN single point with band energies, 2 runs (14 atoms, 6×6×6 k-mesh, bands at 47 k-points): 11 to 12 s each on 16 vCPUs (AMD EPYC).", "Together these used 38 vCPU-minutes."]}}